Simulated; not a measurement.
{"formula": "Ti5Si3", "space_group": "P6_3/mcm", "property": "relaxed structure and ground state", "method": {"name": "optB88-vdW", "program": "VASP 6.6.1", "in_general": "The crystal is relaxed with density functional theory in VASP, a plane-wave PAW code, using optB88-vdW, a nonlocal van der Waals functional, with spin. DFT starts from a learned potential's guess (PET-MAD or PET-OMat) where that lies near the starting structure, and from the starting structure too where the guess goes far. A few collinear magnetic orders are tried wherever a moment survives, and the relaxation keeps the starting symmetry unless such an order lowers it. All this is at 0 K, for perfectly ordered crystals, without zero-point energy, spin–orbit coupling or a Hubbard U. VASP gives the energies, forces and stresses, and our own optimiser moves the atoms and the cell, with the stress corrected for the finite cutoff."}, "structure": {"cell": {"a": 7.467, "c": 5.125}, "sites": [["Ti", "4d", "1/3", "2/3", 0], ["Ti", "6g", 0.25, 0, 0.25], ["Si", "6g", 0.6093, 0, 0.25]], "relaxed_in": "optB88-vdW", "starting_structure": "a measured one from the Crystallography Open Database", "before_relaxation": {"space_group": "P6_3/mcm", "cell": {"a": 7.465, "c": 5.162}, "sites": [["Ti", "4d", "1/3", "2/3", 0], ["Ti", "6g", 0.23, 0, 0.25], ["Si", "6g", 0.6, 0, 0.25]]}}, "values": {"volume_Å3_per_atom": 15.47, "density_g_per_cm3": 4.34, "formation_energy_eV_per_atom": -0.716, "band_gap_eV": 0.0, "magnetic_order": "none"}, "measured": ["Measured at an unlisted temperature: a = 7.465 Å and c = 5.162 Å (Journal of Metals 3, 772, 1951; COD 1541130). The relaxed volume is 0.7% smaller. In the measured cell, the relaxed fractional coordinates put every atom within 0.15 Å of its measured place."], "notes_on_the_results": {"notes": ["Relaxed Ti₅Si₃: space group P6_3/mcm, 16 atoms in the primitive cell, 15.47 Å³ per atom, 4.34 g/cm³", "Neighbours: Ti1 has 8 Ti (2 at 2.56 and 6 at 3.13 Å) and 6 Si at 2.64 Å. Ti2 has 5 Si (2 at 2.56, 1 at 2.68 and 2 at 2.77 Å) and 10 Ti (4 at 3.13, 4 at 3.17 and 2 at 3.23 Å). Si has 9 Ti at 2.56 to 2.77 Å. The shortest Si–Si distance is 3.04 Å.", "Formation energy: −0.716 eV per atom, from hcp Ti (space group P6_3/mmc) and Si (space group Fd-3m).", "Magnetism: no moments. No lower state came from starting with parallel spins.", "Band gap (optB88-vdW): none, so it is a metal. The density of states at the Fermi level, averaged over about 0.1 eV, is 0.58 per eV per atom."]}, "run_times": {"this_calculation": ["VASP, optB88-vdW single point, 4 runs (16 atoms): from 64 s (36 k-points, spin-polarised, light settings) to 2.5 min (216 k-points) on 32 vCPUs, summing to 7.2 min.", "The learned potential PET-OMat, finite-difference Hessian to precondition DFT's relaxation, 2 runs (16 atoms): 9 to 10 s each on 4 vCPUs (AMD EPYC).", "VASP, optB88-vdW relaxation, 2 runs (16 atoms): 3.8 min (96 k-points, 4 steps) and 5.7 min (216 k-points, 3 steps) on 32 vCPUs (Intel Xeon).", "VASP, optB88-vdW single point with band energies (16 atoms, 216 k-points, bands at 68 k-points): 2.8 min on 32 vCPUs (AMD EPYC).", "Together these used 10 vCPU-hours."]}}